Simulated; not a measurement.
{"film": "amorphous In–Zn oxide (In:Zn = 1:1)", "defect": "one added H", "series": "Added H atoms in amorphous In–Zn oxide (In:Zn = 1:1), from site to site", "method": "Plane-wave PAW DFT in our DFT code, at the one k-point (¼, ¼, ¼) and at the film's own fixed lattice. r²SCAN found the structures, with the middle of a smooth cutoff at 330 eV in the searches and then at 540 eV. HSE06, DD-PBE0 and HISS are single points at those structures, at 510 eV. DD-PBE0 has 1/ε∞ = 0.248 of exact exchange, by the film's calculated ε∞, and HISS is a double range-separated hybrid. An even number of electrons was relaxed without spin, and then tested for a lower magnetic state in r²SCAN, but in the hybrids only at saddles with a narrow gap. \"HSE06, relaxed\" is no single point, but has each structure converged again in HSE06. At each charge DFT relaxed starting structures about the site, and for a full shell that stayed there a learned potential proposed more. The lowest form at the site was taken, which needn't be the lowest in the cell. Where hops were searched, it then settled, step by step, into any lower minimum that it reaches with its electrons kept, either over less than 0.2 eV or, if that minimum is no hop away, by a way no higher than its lowest hop. Values are for the settled form unless they say otherwise. H was searched throughout one sphere, of radius 3.5 Å about an O, so its forms lie at different places. At +1 it's a hydroxyl. At −1 it was searched as H⁻ on metal, and separately as a hydroxyl beside two electrons that metals trap within 4.2 Å of the H, and a level takes the lower of those in each method unless it says otherwise. That second search mostly began by drawing two metals together as the O between them made way. It had no learned potential, hops or settling, so how fast its form arises is unknown, and charge 0 wasn't started from it. A formation energy has the Fermi level at the conduction edge, counts O from ½O₂ and H from ½H₂ at rest, and has Kumagai and Oba's correction for a charge's images. A level (q/q′) is the Fermi level at which those charges tie. Levels are counted from the same method's conduction edge in the perfect cell, with its atoms at rest, so a negative one is in the gap and a positive one in the band. That edge is at Γ, from a 2×2×2 mesh. Electrons that spread over more than a quarter of the atoms are the band's, and give no value. Atoms' shares and charges, lengths and harmonic wavenumbers are r²SCAN's. A free energy adds the ideal gas and three modes for each atom that comes or goes, and no other change in the film's vibrations or edges. To see whether the glass itself had relaxed, each full shell's form was undone, with any missing O put back in the best of up to 25 holes. A form one hop away wasn't, and may include such a gain. It's the end of one of the lowest few hops, and others may end lower. In, Ga and Zn count as bonded to O within 2.65, 2.35 and 2.5 Å, and to H within 2.45, 2.2 and 2.25. A bond to O is broken or made if it passes that by 0.15 Å on both sides. Coordinates are in Å from the O, the vacant site, the H or the middle of two H.", "film's_making": "The film is modelled by 7 cubic, periodic and stoichiometric cells of 162 atoms, with no surface and no hydrogen of their own. A learned potential cooled each from a melt, at 10 K/ps from 1,900 to 700 K, at no pressure. 5 more of this film's cells were dropped for beginning to crystallise. r²SCAN relaxed the cells to zero pressure, though a cube keeps a shear stress of about 1 GPa, and aged them: it put a vacancy (neutral, and +2) or a proton at each O, or a hydride beside each metal atom, relaxed, undid that and relaxed again, and kept any form that was over 0.04 eV lower with no O–O or metal–metal bond. A wider search can still find lower ones. A sputtered or ALD film isn't made so, and its structure may differ.", "known_errors": "At 34 sites r²SCAN's search was repeated with twice the effort and another seed. Of their 60 forms, 49 kept their energy within 0.05 eV. Seven came out lower, by up to 0.4 eV (about 30% of r²SCAN's gap), and four higher, by up to 0.75. Forms in five compositions were relaxed again in cells eight times as large, in r²SCAN at the lower cutoff and with no new search. Some bare vacancies then gave their electrons to the band, and fell by 0.4 to 1.5 eV (30% of r²SCAN's gap or more), so the small cell can hold forms that a film wouldn't. They were all three neutral ones whose filled level lay within 0.3 eV of the conduction edge, three of 13 from there to 0.7, and seven of nine at +1 within 0.6, but none of 13 deeper forms. With electrons kept at the defect, 39 levels moved by 0.05 eV (root mean square; 4% of that gap), and 81 formation energies by 0.06, but 20 others, in which more than five atoms move over 0.5 Å, by 0.18 (15%). At the same structures, 16 r²SCAN levels differed in VASP by 0.04 eV, and 40 formation energies by 0.07 (root mean squares; 3 and 5% of the gap). From each method's conduction edge, 29 levels lay on average 0.57 eV higher in r²SCAN than in the RPA with G₀W₀'s edge, and 0.40 higher in HSE06 (19 and 14% of G₀W₀'s gap). DD-PBE0's and HISS's differed from the RPA's by 2 and 5% of it (root mean squares), though their gaps are 17% wider. Those tests were made before the hydroxyl was searched at −1. With about twice the starts its energy stayed within 0.05 eV at 17 of 24 sites, fell at six, by up to 0.3 eV (about 25% of r²SCAN's gap), and rose at one, by 0.4. A site then also starts from the whole cell's other minima, which lowered about one in eight, by a median of 0.3 eV and up to 1.2. Others may be missed by as much. In cells eight times as large, 20 forms with two electrons trapped beside one H were relaxed again too. Five of the nine whose filled level lay over r²SCAN's conduction edge or within 0.3 eV of it gave them to the band, but none of 11 deeper ones. With their electrons kept, their levels moved by 0.05 eV (root mean square; 3% of r²SCAN's gap). With the hydroxyl, 13 r²SCAN levels differed in VASP by 0.02 eV (2% of the gap), and 11 lay on average 0.57 eV over the RPA's, HSE06's 0.36 over, DD-PBE0's 0.04 under and HISS's 0.06 over (19, 12, 1 and 2% of G₀W₀'s gap). The correction for images puts its whole charge at the H, which by a model of two point charges lowers its level by about 0.02 eV.", "lab_check": "We found no measured thermodynamic level or formation energy of this defect in an amorphous film, so those and their trends with composition are unchecked. r²SCAN and HSE06 make H a shallow donor in crystalline ZnO, In₂O₃ and β-Ga₂O₃, as H or muonium is observed to be, while DD-PBE0 and HISS put its (+1/−1) level 0.3 eV under β-Ga₂O₃'s conduction edge. In dense amorphous InGaZnO₄ each method makes the lowest H⁺ stabler than the lowest H⁻ up to the conduction edge, in all eight cells, and in HSE06 no neutral atom was stable at any of 58 sites, as measured carriers and muons imply. A hydroxyl beside two trapped electrons, which was searched after that check, is stabler than the cell's lowest H⁺ at the edge in one of them in DD-PBE0 and HISS, and in none in r²SCAN or HSE06. With no bar set, H⁻'s filled level there (at the 50 or so sites where it stood out from the valence band) was on average 27% shallower in HSE06 than a measured state that grows with H but may be OH's, and 3 to 6% deeper in HISS and DD-PBE0. Five of hydrogen's harmonic wavenumbers in crystalline ZnO and In₂O₃ were 5.3% from measured ones in r²SCAN (root mean square, with the stretches' anharmonicity taken out), which just misses our bar of 5%. HSE06's gap of amorphous InGaZnO₄ is 21% under measured ones, and DD-PBE0's and HISS's are 8 to 9% over.", "cell": {"atoms": "In36 Zn36 O90", "side_Å": 12.79, "film's_density_g/cm³": 6.32}, "site": "cell 5, site 148, an O that was chosen at random, apart from its cell's others", "cell's_gap_eV": {"r²SCAN": 0.99, "HSE06": 2.07, "DD-PBE0": 2.74, "HISS": 2.95, "HSE06, relaxed": 2.12}, "calculated_static_permittivity_in_the_correction": 14.6, "charges": [{"charge": "+1", "starting_structures": "54, of which 10 went to another place or bonding", "hydrogen_is": "a hydroxyl", "hydrogen": [{"nearest_O_Å": 0.975, "next_O_Å": 2.12, "between_those_O_Å": 2.64, "nearest_O's_metals": "In at 2.13 Å (6 O), In at 2.24 Å (6 O)", "Bader_charge_e": 0.6}], "from_the_chosen_site_Å": 3.82, "film's_change": {"furthest_move": "In by 0.95 Å", "move_over_0.5_Å": "1 In and 1 O", "bonds_broken": "2 In–O", "bonds_made": "1 In–O"}, "H's_wavenumbers_cm⁻¹": [3580, 932, 735], "of_which_the_images'_correction_in_r²SCAN_eV": 0.09, "to_add_for_a_free_energy_eV": {"for its H, against 0.05 bar of H₂": {"100 °C": 0.44}}}, {"charge": "0", "searched_without": "any start from the hydroxyl beside trapped electrons, which with one electron may be a form too, and the lowest", "starting_structures": "2, of which 1 gave electrons to the conduction band", "hydrogen_is": "H on metal", "hydrogen": [{"nearest_O_Å": 2.396, "its_metals": "Zn at 1.70 Å (5 O), In at 2.07 Å (4 O), In at 2.43 Å (5 O)", "Bader_charge_e": -0.26}], "from_the_chosen_site_Å": 2.82, "film's_change": {"furthest_move": "O by 1.08 Å", "move_over_0.5_Å": "4 O, 1 Zn and 1 In", "bonds_broken": "7 In–O and 2 Zn–O", "bonds_made": "4 In–O and 2 Zn–O"}}, {"charge": "−1", "starting_structures": "45, of which 8 went to another place or bonding and 18 gave electrons to the conduction band", "hydrogen_is": "H on metal", "hydrogen": [{"nearest_O_Å": 2.543, "its_metals": "In at 1.88 Å (4 O), Zn at 1.99 Å (5 O), In at 2.16 Å (5 O)", "Bader_charge_e": -0.46}], "from_the_chosen_site_Å": 2.71, "film's_change": {"furthest_move": "O by 1.08 Å", "move_over_0.5_Å": "5 O, 1 Zn and 1 In", "bonds_broken": "7 In–O and 2 Zn–O", "bonds_made": "4 In–O and 3 Zn–O"}, "H's_wavenumbers_cm⁻¹": [1341, 894, 748], "highest_filled_Kohn–Sham_level_with_over_8%_on_H,_where_near_or_over_the_valence_edge_eV": {"r²SCAN": -0.7, "HSE06": -1.65, "DD-PBE0": -2.31, "HISS": -2.46, "HSE06, relaxed": -1.73}, "of_which_the_images'_correction_in_r²SCAN_eV": 0.09}, {"charge": "−1", "starting_structures": "92, of which 59 gave electrons to the conduction band, 1 trapped their charge elsewhere in the film and 15 went to another place or bonding", "hydrogen_is": "a hydroxyl", "hydrogen": [{"nearest_O_Å": 0.971, "next_O_Å": 2.4, "between_those_O_Å": 2.73, "nearest_O's_metals": "In at 2.08 Å (5 O), In at 2.29 Å (6 O), In at 2.44 Å (6 O)", "Bader_charge_e": 0.61}], "trapped_electrons": {"of_the_highest_filled_level": "In with 3 O has 26% (and gains 0.84 e), In with 5 O has 11% (and gains 0.28 e)", "closest_of_those_metals": "In–In at 2.82 Å, against 3.88 in the perfect film"}, "from_the_chosen_site_Å": 2.97, "film's_change": {"furthest_move": "In by 1.95 Å", "move_over_0.5_Å": "2 In and 3 O", "bonds_broken": "6 In–O and 1 Zn–O", "bonds_made": "4 In–O and 3 Zn–O"}, "atoms_within_3.5_Å_xyz": "H 0.00 0.00 0.00; O -0.43 -0.53 0.69; O 1.13 -1.75 -1.18; O -1.06 0.71 -2.09; O 0.99 2.37 0.15; In -2.24 0.28 1.33; In -0.59 -2.66 -0.14; O -2.32 2.04 0.15; In 1.70 2.01 -1.77; In 0.16 -1.10 2.98; O 2.95 -0.28 1.19; O 0.80 -2.74 1.63; O 0.78 0.96 3.13; In 2.53 -2.26 0.33; In 2.18 1.97 1.85", "H's_wavenumbers_cm⁻¹": [3677, 798, 658], "trapped_electrons'_Kohn–Sham_level_eV": {"r²SCAN": -0.22, "HSE06": -0.77, "DD-PBE0": -1.41, "HISS": -1.29, "HSE06, relaxed": -0.88}, "of_which_the_images'_correction_in_r²SCAN_eV": 0.11, "to_add_for_a_free_energy_eV": {"for its H, against 0.05 bar of H₂": {"100 °C": 0.43}}, "relaxed_at_+1,_in_r²SCAN_at_the_lower_cutoff": {"over_the_form_given_at_+1_eV": 0.95, "film's_furthest_atom_from_its_first_place_Å": 2.79}}], "that_level_with_each_form_at_−1_eV": {"searched as H⁻ on metal": {"r²SCAN": 1.41, "HSE06": 1.3, "DD-PBE0": 1.0, "HISS": 1.0, "HSE06, relaxed": 1.25}}, "stable_charge_at_the_conduction_edge,_before_any_hop": {"r²SCAN": "+1", "HSE06": "+1", "DD-PBE0": "+1", "HISS": "+1", "HSE06, relaxed": "+1"}, "those_methods_agree_on_it": true, "notes": ["At charge +1, it settled outside the places or the bonding that were searched, and the values are for where it went.", "At charge 0, in relaxed HSE06, the electrons lie in the conduction band, so there is no value.", "At charge 0, the program warns of gap_may_close in relaxed HSE06.", "At charge 0, relaxing in HSE06 led to another structure, with a move of 2.4 Å, so that has no value.", "In the first form at −1, the film doesn't go back once the defect is undone, but in r²SCAN stays 0.24 eV over where it began.", "In the second form at −1, in r²SCAN, the highest filled level lies over the conduction edge or within 0.3 eV of it, so in a larger cell the band may take its electrons.", "The second search at −1 passed over 2 of its lowest minima, as undoing such a one left the glass itself lower."], "note_on_the_runs": "A run of rough relaxations has up to four, with the time of all and the steps of the longest.", "run_times": ["rough r²SCAN relaxations of a search, in our DFT code, 33 runs (162 to 163 atoms): 44 to 489 s each on 8 vCPUs (AMD EPYC).", "relaxations with a learned potential, and not DFT, 2 runs (163 atoms): 6 to 9 s each on one shared H100.", "r²SCAN relaxation and single point, in our DFT code, 5 runs (162 to 163 atoms): 177 to 434 s each on 8 vCPUs (AMD EPYC, Intel Xeon).", "single points in HSE06, DD-PBE0, HISS, with the search for lower states, in our DFT code, 4 runs (162 to 163 atoms): 36 to 145 s each on one H200.", "HSE06 relaxation and single point, in our DFT code, 4 runs (162 to 163 atoms): 21 to 59 s each on one H200.", "r²SCAN force constants by finite differences, in our DFT code, 3 runs (163 atoms): 273 to 1,068 s each on 8 vCPUs (AMD EPYC, Intel Xeon).", "the molecule H₂ in each method, in our DFT code (2 atoms): 56 s on one H200.", "rough r²SCAN relaxations of a search, in our DFT code, 27 runs (162 to 163 atoms): 218 to 3,132 s each on 4 vCPUs (AMD EPYC, Intel Xeon).", "single points in HSE06, DD-PBE0, HISS, with the search for lower states, in our DFT code (163 atoms): 1,249 s on 16 vCPUs (Intel Xeon).", "HSE06 relaxation and single point, in our DFT code (163 atoms): 777 s on 16 vCPUs (Intel Xeon).", "r²SCAN relaxation and single point, in our DFT code (162 atoms): 14 s on one H200.", "single points in r²SCAN, HSE06, DD-PBE0, HISS, with the search for lower states, in our DFT code (162 atoms): 119 s on one H200.", "single points in HSE06, with the search for lower states, in our DFT code (162 atoms): 34 s on one H200."]}